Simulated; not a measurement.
{"formula": "CeRu4P12", "space_group": "Im-3", "property": "Bader charges", "method": {"name": "r²SCAN, with Bader's analysis of the density", "program": "our DFT code", "known_error": "In our tests on over 100 crystals, our DFT code's and VASP's mean charges of an element differed by 0.01 e in the median, and by about 0.3 e at most, in perchlorates, where our DFT code's match a calculation with all the electrons."}, "notes": ["A Bader charge is not an oxidation state: in a salt it's usually smaller, and in an alloy it also counts how the atoms share the space.", "Our own script averages the atoms' charges, and gives any maximum of the density on a bond between two like atoms of a non-metal or metalloid to those atoms.", "The remaining notes are on the crystal's structure and ground state.", "r²SCAN leaves the 4f electron of trivalent Ce at the Fermi level, which can make an insulator a metal. A partly filled 4f shell has several states in r²SCAN, and a calculation can end in one that is up to 0.1 eV per atom above the lowest.", "In our tests on intermetallic compounds and pnictides of trivalent Ce, HSE06 narrowed the gap in over a third, and widened it in most others. So the gap in r²SCAN can be too wide as well as too narrow.", "r²SCAN can choose the wrong magnetic order, or give one to a crystal that really has none."], "caution": "The crystal's structure or ground state is in some doubt; see the notes after the results.", "structure": {"cell": {"a": 8.065}, "sites": [["Ce", "2a", 0, 0, 0], ["Ru", "8c", 0.25, 0.25, 0.25], ["P", "24g", 0, 0.1436, 0.3567]], "relaxed_in": "r²SCAN", "starting_structure": "a calculated one from the Materials Project"}, "values": {"mean_charges_e": {"Ce": 1.7, "Ru": 0.06, "P": -0.16}, "mean_basin_volumes_Å3": {"Ce": 18.6, "Ru": 14.9, "P": 15.3}}, "ground_state": {"method": "r²SCAN", "program": "our DFT code", "energy_above_hull_meV_per_atom": 0, "magnetic_order": "antiferromagnetic", "kind_of_order_is_decided_in_this_method": false}, "notes_on_the_results": {"notes": ["The remaining notes are on the crystal's structure and ground state.", "The magnetic order is undecided, since the states that were compared may fill their orbitals differently."]}, "run_times": {"this_property": ["Our DFT code, r²SCAN single point with Bader charges (34 atoms, 5×5×5 k-mesh, spin-polarised): 2.9 min on 16 vCPUs (AMD EPYC)."]}}